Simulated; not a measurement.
{"formula": "Zn2SnSiN4", "space_group": "Pmn2_1", "property": "point defect", "of": {"defect": "Sb on Sn's site"}, "method": {"name": "r²SCAN supercell at one k-point, searched from several starting structures in PBEsol, corrected for its size, and set against HSE06's band edges", "program": "VASP 6.6.1, with our DFT code for the band edges and the permittivity, and pydefect 0.10.1 for the correction"}, "notes": ["Charges from +1 to −1 were calculated, in a supercell of 64 atoms whose images lie 10.0 Å apart. There, at one mean-value k-point, away from Γ, VASP relaxed eleven defect structures with PBEsol, and then, with r²SCAN, the best at each charge that the defect held. A relaxation stops, often at its first step in the second functional, once it is predicted to gain under 4 meV more in the first or 8 meV in the second, and that gain is counted. One that runs out of steps may have up to 50 meV left. The size correction (after Kumagai and Oba) uses a static permittivity of 9.6 to 11.1 by axis.", "The remaining notes are on the crystal's structure and ground state.", "The gap in r²SCAN is typically 20 to 30% too narrow, by our tests."], "caution": "Some of these results are doubtful; see the notes after them.", "structure": {"cell": {"a": 6.348, "b": 5.623, "c": 5.256}, "sites": [["Zn", "4b", 0.2486, 0.1654, 0], ["Sn", "2a", 0, 0.347, 0.5001], ["Si", "2a", 0, 0.6733, 0.0013], ["N", "2a", 0, 0.3771, 0.8934], ["N", "2a", 0, 0.6765, 0.3331], ["N", "4b", 0.2246, 0.8224, 0.8881]], "relaxed_in": "r²SCAN", "starting_structure": "a calculated one from the Alexandria database"}, "values": {"host_band_gap_eV": 2.55, "stable_charges": [1, 0], "further_charges_may_be_stable": true, "transition_levels": [{"charges": "+1/0", "above_valence_band_eV": null, "below_conduction_band_eV": null}], "formation_energy_with_fermi_level_at_valence_band_top_eV": {"+1": -0.36, "0": null, "-1": 4.64}, "formation_energy_with_fermi_level_in_mid_gap_eV": 0.92, "growth_for_these_energies": {"chemical_potentials_from_elements_at_0_K_eV": {"Sb": -0.22, "Sn": 0.0}, "in_equilibrium_with": ["the phases into which the crystal would decompose, in its place", "elemental Sn", "elemental Zn", "solid ZnSnN₂ from the Materials Project", "solid ZnSnSb₂ from the Materials Project"]}, "unpaired_electrons": {"+1": 0, "0": 1}}, "ground_state": {"method": "r²SCAN", "program": "our DFT code", "energy_above_hull_meV_per_atom": 21, "magnetic_order": "none"}, "notes_on_the_results": {"notes": ["Aligned by the mean electrostatic potential, HSE06's valence-band top lies 0.69 eV below r²SCAN's, and its conduction-band bottom 0.24 eV above r²SCAN's, whose gap is 1.63 eV with the supercell's settings. These values leave out spin–orbit coupling, which hardly changes the ground state's gap. Unless it is said below, a deep level stays put while those edges move, so its depth changes by that edge's shift.", "It isn't known whether the defect can turn negative.", "At a charge of +1, it has 4 N at 2.00 to 2.03 Å, where Sn had 4 N at 2.05 to 2.08 Å. At a charge of 0 the defect has the localised electron. 26% of its orbital is on one Sb, with 48% in all on three N nearby. The Sb's 4 bonds to N, of 2.00 to 2.03 Å, lengthen by between 0.06 and 0.12 Å.", "At a charge of −1 it or the atoms near it can rearrange, but the best such structure that was found misses being stable by 0.22 eV where it comes nearest: it has 3 N at 2.07 to 2.14 Å, where Sn had 4 N at 2.05 to 2.08 Å (of which 1 N is now 2.79 Å away), and one N atom has moved 0.8 Å away from the defect's site.", "By these energies the crystal can't form from N₂ at 1000 K and 1 bar (−1.03 eV for N), so, of the growths that its competing phases allow, the one that needs the least of that gas is taken, whether or not it is the best. These energies put the crystal 21 meV per atom above its competing phases of other formulas, which is within the functional's error, so it is taken as level with them, which narrows the chemical potentials' range or fixes them.", "The following capture's numbers are only for information, and aren't settled, since the energy of one of its two charges isn't. At a charge of 0 the defect can capture a hole from the valence-band top, which frees 2.23 eV. The atoms then move, by 2.2 amu^½ Å in mass-weighted distance, and give 0.84 eV to phonons, so the emission peaks at 1.39 eV. Of that relaxation, 0.17 eV is the correction for the cell's size, mostly for the ions' polarisation beyond it. The motion and its forces are only those within the cell. By the forces that set off that motion, the phonons' mean energy is 67 meV, and so the Huang–Rhys factor is 13. That makes the band 0.56 eV wide at half its height in the cold, and 0.60 eV at 300 K. The two states' parabolas cross 0.57 eV up, which is the classical barrier to capture without light. Any error in HSE06's gap passes into these energies.", "At a charge of 0 the electron is loosely trapped. In our tests such ones came out up to 1.1 eV deeper than in HSE06, so that charge's energy and levels aren't settled.", "These numbers aren't settled, and are only for information. With the Fermi level at the valence-band top, the formation energy came out at 1.86 eV at a charge of 0. A localised carrier's energy is from an orbital of the distorted cell without it, and moves with its band edge from r²SCAN to HSE06. Counted from the valence-band top, the runs put the level (+1/0) at 2.23 eV.", "With the Fermi level less than 0.36 eV above the valence-band top its energy is below zero, so it would form until it had pushed the Fermi level back.", "Only the nearest neighbours are listed, so longer bonds may be left out. HSE06 often makes so wide a gap too narrow, by a few tenths of an eV or, in the widest, by over 2 eV, so levels may lie further from one edge or both than is given, and one just inside the true gap may be missed. The edges' error also passes into the formation energies of charged states, and of those with a shallow or localised carrier."], "on_the_method": {"known_error": "Twenty donors' levels were 0.15 eV from measured ones on average, but the seven deeper than 0.1 eV were 0.4 off and the worst 1.4; formation energies were 0.5 eV off for Schottky and Frenkel pairs, nearly all in halides, and a like calculation of neutral oxygen vacancies was 0.8 eV off."}}, "run_times": {"this_property": ["Our DFT code, r²SCAN single point (16 atoms, 48 k-points): 18 s on 4 vCPUs (Intel Xeon Platinum 8124M).", "Our DFT code, HSE06 single point (16 atoms, 54 k-points): 41 s on 16 vCPUs (AMD EPYC).", "Our DFT code, r²SCAN single point with band energies (16 atoms, 108 k-points, bands at 4 k-points): 18 s on 4 vCPUs (AMD EPYC).", "Our DFT code, r²SCAN DFPT Γ-point phonons, permittivity and Born charges with their ground state (16 atoms, 96 k-points, further k-points of its own for the field's response): 69 s on 16 vCPUs (AMD EPYC).", "pydefect, finite-size charge corrections, 17 runs: 2 to 3 s each on 4 vCPUs (AMD EPYC), summing to 38 s.", "Its runs, timed or not, include those on the perfect crystal, and any on an element, but not those behind its hull of competing phases."]}}